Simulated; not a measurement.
{"step": "H2O* → OH* + H*", "face": "tetragonal MoSi₂(110)", "about": "Part of a network of reactions for the thermal atomic layer deposition of MoSi2 on itself. The slab was cut from the crystal at rev-vdW-DF2's lattice (a = 3.215, c = 7.867 Å), and is 6.8 Å thick, with its lowest 50% of atoms held and Mo and Si outermost. In rev-vdW-DF2 its surface energy is 8% above that of the lowest face that was tried, (112), at chemical potentials midway between those of the film's equilibria with its two neighbouring solids. In rev-vdW-DF2's tests of this slab with Cl, CO and an adatom, a finer k-mesh than the energies' moved an energy of adsorption by up to 0.005 eV (0.2%), a wider cell (where the site was the same) by 0.007 eV (0.3%), and more held layers by 0.04 eV (2.1%), where the percentages are of those energies' mean size. The film is taken to be this form of the crystal, though it may grow in another, or be amorphous.", "method": "Plane-wave PAW DFT in our DFT code. rev-vdW-DF2 made the structures and vibrations, from starts that learned potentials proposed, and r²SCAN+rVV10, optB88-vdW and RPBE are single points on those structures. optB88-vdW is close kin to rev-vdW-DF2, so their agreement shows little, and RPBE has no dispersion, so it binds large fragments too weakly. A star marks what is adsorbed. Each fragment is alone in its cell on a clean face, where a film that grows is crowded and rough. Energies are electronic, with no zero-point energy unless they say so. The slab is Mo28Si56, with its lowest 42 atoms held, in a cell of 1.25 nm² by 22.5 Å, with a dipole correction. Its k-mesh is 2×2 shifted for structures and 3×3 for energies, which are extrapolated from a Gaussian smearing of 0.2 eV. Each energy had a search for lower electronic states. rev-vdW-DF2's also tested for a magnet, and the other methods have spin only where it found one. Wavenumbers are with the slab held still, so by the reduced mass the stretch of a bond to one of its atoms is too low, by up to about half where that atom is much the lighter. Reactants and products are each at their lowest found, and apart, from runs that aren't among those timed here. Free molecules and solids were relaxed in rev-vdW-DF2 too, in cells and meshes of their own, and each method has one cutoff for them and the slab. Atoms count as bonded within 1.22 times the sum of their covalent radii plus 0.1 Å, and hollows of different stacking aren't told apart.", "search": "The learned potential PET-MAD began 18 scans and 40 guesses with the bonds half made, and refined the lowest, which it also tried at 24 other places. Another learned potential climbed from 32 copies of the lowest tops. DFT tried 2 of the lowest paths, and a lower one may exist. Moves between sites and conformers are taken to be faster than the step. One calculator jumped between all these structures, which is the likely cause of any warning on its trajectory's energy.", "known_errors": ["Against 15 barriers of small molecules on Ru, Rh, Ir and NiAl, derived from measurements (three are those of functionals that match molecular beams, one of them RPBE), the mean absolute error was 0.41 eV (46% of the mean size) in rev-vdW-DF2, 0.50 (55%) in r²SCAN+rVV10, 0.35 (39%) in optB88-vdW and 0.16 (18%) in RPBE. On average rev-vdW-DF2 put the 7 from the gas 0.56 eV (77%) too low, the 5 splittings on the surface 0.29 eV (31%) too low and the 3 recombinations 0.28 eV (22%) too high. In rev-vdW-DF2, 29 differences between them of over 0.2 eV (0.87 on average) were 58% off, and 86% had the right sign. So rev-vdW-DF2 missed our pass mark (0.2 eV and 25%, with differences under 50% off and 85% right in sign). RPBE met it. Trends between faces are barely tested. No measured case had a halogen, a precursor or a large ligand, or was on Mo or a silicide.", "A random 162 steps were searched again on PET-MAD alone, about three times as hard and from another seed. In rev-vdW-DF2 its top was over 0.1 eV lower (about 14% of a typical barrier) in 24, and that much higher in 11. Only 10 of the lower ones were converged saddles that lead to the products, and those were at most 0.5 eV lower.", "As a test of the program alone, VASP made r²SCAN+rVV10 single points on the same structures for 1099 steps of smaller fragments without spin. Its barriers differed from our DFT code's by a mean 0.004 eV (0.6% of their mean size), and by at most 0.03."], "outcome": "The top is a saddle that was converged on DFT's forces, with a negative curvature along its mode. DFT relaxations from its two sides gave the structures before and after it. Those could stop at 0.05 eV/Å, so either may be a shelf and no true minimum.", "top_above_the_reactants_eV": {"rev-vdW-DF2": 0.98, "r²SCAN+rVV10": 1.1, "optB88-vdW": 0.99, "RPBE": 1.04, "range": "0.12 eV, 12% of their mean size (0.12 eV without RPBE)"}, "top_above_the_free_molecule_eV": {"rev-vdW-DF2": 0.27, "r²SCAN+rVV10": 0.3, "optB88-vdW": 0.27, "RPBE": 0.74, "range": "0.47 eV, 119% of their mean size (0.03 eV without RPBE)", "signs": "agree"}, "reaction_energy_eV": {"rev-vdW-DF2": -0.37, "r²SCAN+rVV10": -0.34, "optB88-vdW": -0.41, "RPBE": -0.19, "range": "0.22 eV, 67% of their mean size (0.07 eV without RPBE)", "signs": "agree"}, "rates": {"about": "By transition-state theory, at kT/h over the highest in free energy of the top and the two sides, with no tunnelling, diffusion or count of equivalent paths. Where two fragments meet, a constant is per site, and is to be multiplied by both coverages. The adsorbate's atoms vibrate harmonically on a rigid slab, with imaginary modes and those under 50 cm⁻¹ raised to that, which understates the entropy of what is loosely bound.", "°C": [200, 300, 400], "forward": {"rev-vdW-DF2_zero_point_change_to_the_top_eV": -0.18, "rev-vdW-DF2_prefactor_over_the_top_at_300_°C_per_s": "1.2e+12", "log10_rate_constant_per_s": {"rev-vdW-DF2": [3.5, 5.0, 6.1], "r²SCAN+rVV10": [2.3, 4.0, 5.2], "optB88-vdW": [3.5, 5.0, 6.1], "RPBE": [2.9, 4.5, 5.7], "range": [1.2, 1.0, 0.9], "range_without_RPBE": [1.2, 1.0, 0.9]}}, "backward": {"rev-vdW-DF2_zero_point_change_to_the_top_eV": -0.05, "rev-vdW-DF2_prefactor_over_the_top_at_300_°C_per_s": "1.1e+13", "log10_rate_constant_per_s": {"rev-vdW-DF2": [-0.9, 1.6, 3.3], "r²SCAN+rVV10": [-1.9, 0.8, 2.6], "optB88-vdW": [-1.4, 1.1, 3.0], "RPBE": [0.4, 2.6, 4.2], "range": [2.3, 1.8, 1.6], "range_without_RPBE": [1.0, 0.8, 0.7]}}, "from_the_gas": {"about": "Of an ideal gas that is trapped at every collision, and then either leaves or takes this step, on 15 sites a nm².", "collisions_per_site_and_s_at_10_Pa": [19000.0, 17000.0, 16000.0], "log10_chance_per_collision": {"rev-vdW-DF2": [-4.6, -4.2, -3.9], "r²SCAN+rVV10": [-4.9, -4.5, -4.2], "optB88-vdW": [-4.6, -4.3, -4.0], "RPBE": [-9.6, -8.4, -7.5], "range": [5.0, 4.2, 3.6], "range_without_RPBE": [0.3, 0.3, 0.3]}}}, "in_rev-vdW-DF2": {"apart": {"H2O*": "O to 1 Mo", "H*": "H to 1 Mo", "OH*": "O to 1 Mo and 1 Si"}, "along_the_path": {"before": {"eV_against_the_top_on_the_structures_mesh": -0.99, "parting_O1–H3_Å": 0.98, "bonded": "O to 1 Mo"}, "top": {"eV_against_the_top_on_the_structures_mesh": 0.0, "parting_O1–H3_Å": 1.47, "bonded": "O to 1 Mo; H to 1 Mo and 1 Si"}, "after": {"eV_against_the_top_on_the_structures_mesh": -0.57, "parting_O1–H3_Å": 2.21, "bonded": "O to 1 Mo; H to 1 Mo and 1 Si"}}, "at_the_top": {"bonds_to_the_slab_Å": {"O1–Mo(s)": [2.16], "H3–Si(s)": [1.82], "H3–Mo(s)": [1.93]}, "own_bonds_Å": {"O1–H2": 0.97}, "bader_charge_e": -0.61, "bader_charges_e": {"O1": -1.06, "H2": 0.53, "H3": -0.08}, "work_function_eV": {"clean": 4.45, "with_it": 4.54}, "d_band_centre_of_the_bonded_atoms_when_clean_eV": -0.11, "largest_move_of_a_slab_atom_Å": 0.11, "wavenumbers_cm-1": "1098i 109 216 351 401 657 788 1183 3649", "structure_Å": "O1 0.00 0.00 2.13; H2 -0.80 -0.37 2.55; H3 -0.41 1.16 1.33; Mo(s) -0.10 -0.19 -0.02; Si(s) -0.92 2.36 0.05"}}, "notes": ["No barrier was sought between the gas and its adsorbed state."], "run_times": ["a search for a fragment's poses with the learned potential PET-MAD (87 atoms): 142 s on 16 vCPUs (Intel Xeon).", "a search for a step's saddles with the learned potential PET-MAD (87 atoms): 843 s on 16 vCPUs (Intel Xeon).", "rev-vdW-DF2 search for a saddle and its ends in our DFT code, with the learned potential PET-MAD choosing the steps (87 atoms): 860 s on 16 vCPUs (Intel Xeon).", "rev-vdW-DF2 relaxation of a slab in our DFT code (84 atoms): 23 s on 16 vCPUs (AMD EPYC).", "rev-vdW-DF2 single point on a slab in our DFT code, with a search for lower electronic states, 3 runs (84 to 87 atoms): 35 to 793 s each on 16 vCPUs (AMD EPYC, Intel Xeon).", "r²SCAN+rVV10 single point on a slab in our DFT code, with a search for lower electronic states, 2 runs (84 to 87 atoms): 98 to 251 s each on 16 vCPUs (AMD EPYC, Intel Xeon).", "optB88-vdW single point on a slab in our DFT code, with a search for lower electronic states, 2 runs (84 to 87 atoms): 63 to 157 s each on 16 vCPUs (Intel Xeon).", "RPBE single point on a slab in our DFT code, with a search for lower electronic states, 2 runs (84 to 87 atoms): 70 to 101 s each on 16 vCPUs (Intel Xeon).", "searches for saddles and their ends with a learned potential, and not DFT (87 atoms): 21 s on one shared H100.", "rev-vdW-DF2 force constants of an adsorbate by finite differences in our DFT code (87 atoms): 179 s on 16 vCPUs (AMD EPYC)."]}